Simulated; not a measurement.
{"formula": "Co4Al3Ge", "space_group": "Pmmm", "property": "electric field gradients and quadrupole couplings", "method": {"name": "r²SCAN", "program": "dft", "known_error": "In our tests on 74 crystals, none a known magnet or with a U, 83 quadrupole couplings lay typically 10% from the measured ones, but small ones can be far off, and in four salts with nearly degenerate d orbitals Fe's Mössbauer splittings were mostly 1.6 to 3 times too large."}, "notes": ["The gradients are for atoms at rest. Vzz is the tensor's principal value of largest size. A coupling is the size of eQVzz/h, for the isotope's tabulated quadrupole moment Q (Stone, IAEA, INDC(NDS)-0833, 2021). A site's number counts its element's sites in the structure's order.", "The gradients are those of the magnetic state, whose order, uneven filling of the orbitals or slight distortion can give a site a gradient or an asymmetry that the structure's symmetry forbids. Where it makes a site's atoms differ, the largest is given. An NQR line leaves out the hyperfine field of that order, which would split it.", "The remaining notes are on the crystal's structure and ground state.", "r²SCAN puts the magnetic metals Cr, Fe and Co too low in energy beside many of their compounds, so one that has been made can seem unstable, most of all where that element is among its competing phases.", "r²SCAN can give a metal moments that are too large, or that the real one lacks, and can choose the wrong order."], "caution": "Some of these results are doubtful; see the notes after them.", "values": {"sites": {"Co1": {"Vzz_1e21_V_per_m2": -1.02, "asymmetry": 0.33, "isotope": "59Co", "quadrupole_coupling_size_MHz": 10.4, "highest_NQR_line_MHz": 2.2}, "Co2": {"Vzz_1e21_V_per_m2": -3.02, "asymmetry": 0.38, "isotope": "59Co", "quadrupole_coupling_size_MHz": 30.7, "highest_NQR_line_MHz": 6.48}, "Co3": {"Vzz_1e21_V_per_m2": -2.01, "asymmetry": 0.5, "isotope": "59Co", "quadrupole_coupling_size_MHz": 20.5, "highest_NQR_line_MHz": 4.27}, "Al1": {"Vzz_1e21_V_per_m2": -0.33, "asymmetry": 0.67, "Vzz_axis": "at 37° to its shortest bond (to Co)", "isotope": "27Al", "quadrupole_coupling_size_MHz": 1.17, "highest_NQR_line_MHz": 0.327}, "Al2": {"Vzz_1e21_V_per_m2": -0.66, "asymmetry": 0.35, "Vzz_axis": "along a", "isotope": "27Al", "quadrupole_coupling_size_MHz": 2.35, "highest_NQR_line_MHz": 0.688}, "Ge": {"Vzz_1e21_V_per_m2": -2.76, "asymmetry": 0.85, "isotope": "73Ge", "quadrupole_coupling_size_MHz": 13.1, "highest_NQR_line_MHz": 2.05}}}, "structure": {"cell": {"a": 2.887, "b": 3.994, "c": 7.982}, "sites": [["Co", "1a", 0, 0, 0], ["Co", "1c", 0, 0, 0.5], ["Co", "2r", 0, 0.5, 0.2565], ["Al", "1f", 0.5, 0.5, 0], ["Al", "2s", 0.5, 0, 0.2448], ["Ge", "1h", 0.5, 0.5, 0.5]], "relaxed_in": "r²SCAN", "starting_structure": "a calculated one from the Alexandria database"}, "ground_state": {"method": "r²SCAN", "program": "dft", "energy_above_hull_meV_per_atom": 27, "magnetic_order": "antiferromagnetic"}, "notes_on_the_results": {"notes": ["By Löwdin's projections, Al1's p orbital along the axis of Vzz holds 0.81 electrons, and the two across it 0.81 each on average; Al2's p orbital along the axis of Vzz holds 0.84 electrons, and the two across it 0.78 each on average. These counts move charge from anions to cations, so they compare only between sites with like neighbours, and to about 0.03 electron. In our tests an imbalance of under 0.2 electron followed the gradient poorly.", "At Co1, Co2, Co3 and Ge, a coarser mesh of k-points may change the gradient by up to a quarter, or by 0.04 × 10²¹ V/m² where it is small.", "Where the asymmetry is near 1, Vzz's sign and axis say little.", "The remaining notes are on the crystal's structure and ground state.", "In its magnetic order, a distortion strains the crystal by up to 1.4%, which is averaged out in the structure that is given."]}, "run_times": {"this_property": ["r²SCAN single point with electric field gradients, 2 runs (16 atoms, spin-polarised): 49 s (500 k-points) and 56 s (960 k-points) on 16 vCPUs (AMD EPYC).", "r²SCAN single point (16 atoms, 432 k-points, spin-polarised): 50 s on 16 vCPUs (AMD EPYC).", "Together these used 41 vCPU-minutes."]}}